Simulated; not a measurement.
{"title": "Diffusion of Si through TiC, by C vacancies", "series": ["Guests in TiC, on the C site", "Si in conducting carbides, on a non-metal's site"], "method": "Plane-wave PAW DFT in our DFT code, in a neutral periodic cell of the ideal crystal, of fixed size, at 0 K, with no zero-point energy or spin–orbit coupling. The learned potential PET-OMat-S 1.0 proposed starting structures, and gives none of the values. r²SCAN relaxed them with quicker settings: a 2×2×2 k-mesh, a smearing of 0.2 eV, coarser grids, larger cores for a host's late metals, and plane waves that fade out around 390 eV. r²SCAN's energies are single points at those structures, on a 6×6×6 mesh (interpolated from a coarser one) with that cutoff at 390 eV and a search for lower electronic and magnetic states, and are extrapolated from a smearing of 0.1 eV to none. PBEsol, RPBE and optB86b-vdW gave single points on the coarse mesh, with spin only where r²SCAN has moments and with those structures stretched to each one's own lattice, and take r²SCAN's correction for the mesh. HSE06 did likewise at r²SCAN's lattice, for r²SCAN's lowest form and highest saddle alone, though a hybrid on so coarse a mesh is unreliable in a conductor.", "search": "The potential found 7 forms and tried 51 paths between them. r²SCAN then made 8 relaxations, screened the saddles that could matter by single points, and made 2 climbing-image elastic bands, from bent starts. No saddle's vibrations were calculated. The search allows one vacancy, within 5.6 Å of the guest, and at most one host atom on a wrong site, so it leaves out clusters of vacancies. This is diffusion through the perfect lattice, while in a real film grain boundaries are often much faster.", "definitions": "The migration barrier is the highest saddle of the lowest path found on which the guest can travel without end, over the defect's lowest form. The pair has to travel as a whole, so the vacancy must also get round the guest, or leave it and come back. A binding energy is positive where the two attract. The activation energies are the highest saddle over the lone guest on its site, with and without the cost of making the vacancy, and hold at low temperature while few guests are paired. But where a vacancy costs less than the binding energy, most guests on these sites are paired in equilibrium, so the one with equilibrium vacancies counts from the pair, and equals the migration barrier. Clusters aren't allowed for. A guest that prefers another sort of site has to pay that difference too. A removed host atom goes to a reservoir at either of two limits. Each is where the host meets that pure element (hexagonal close-packed Ti; diamond) or, if that comes first, where the other element's vacancies cost nothing. Each method has its own limits, which are named as in r²SCAN. These are outer bounds, which ignore antisites, the host's other compounds and any that the guest would form. A relaxation volume is by how much the defect would swell a free crystal, and directions are on the conventional cell's three axes.", "known_errors": "Against measurements, the main method's activation energies with equilibrium vacancies, taken at a pure element's chemical potential or midway between the two and not at these records' narrower limits, were 51% off on average (2.25 eV, and at worst 101% too high, for Mo in MoSi₂) for 10 cases in TiC, ZrC, NbC, NiAl, MoSi₂, TiSi₂, CoSi₂ and TiN, and 9 were too high. That misses our mark for the values. The other functionals erred alike. The cell's size and the search's limits explain a part. The rest, which wasn't tested, is probably that real samples are off stoichiometry, and diffuse by clusters of defects or along boundaries. So diffusion in a real film may be many decades faster. The barrier wasn't checked apart from the other terms. In tests, a final mesh 1.6 times as dense moved 9 barriers by 0.01 eV on average (0.4% of their size, and 0.03 eV at most), and 21 vacancies' formation energies by 0.03 eV on average (1.4% of their size, and 0.13 eV at most). Cells of twice the size moved 14 barriers by 0.09 eV on average (3.0% of their size, and 0.39 eV at most), and 12 vacancies' formation energies by 0.07 eV on average (2.3% of their size, and 0.29 eV at most). VASP in our DFT code's place moved 7 barriers by 0.01 eV on average (0.3% of their size, and 0.02 eV at most), and 4 vacancies' formation energies by 0.01 eV on average (0.3% of their size, and 0.02 eV at most). The search can miss a lower path or form. Of 53 routes that a test searched again, twice as hard and with other potentials, 4 ended with a saddle or a resting form over 0.1 eV lower, and 2 with one that much higher, by up to 23% of the barrier. Binding energies are less sure in proportion. The denser mesh moved 7 of them by 0.03 eV on average (9% of their size, and 0.06 eV at most), and the larger cells moved 10 by 0.04 eV (10%, and 0.14 eV at most).", "host": {"name": "TiC", "structure": "rock salt", "space_group": "Fm-3m (225)", "r²SCAN lattice constants, Å": [4.328, 4.328, 4.328], "r²SCAN bulk modulus, GPa": 263, "supercell": "128 sites, at least 12.24 Å from their images", "formation energy, eV per atom": {"r²SCAN": -1.04, "PBEsol": -0.93, "RPBE": -0.88, "optB86b-vdW": -0.97}, "r²SCAN mean Bader charges, e": {"Ti": 1.79, "C": -1.79}, "r²SCAN chemical potentials, in eV from the pure elements'": {"Ti-rich (where C vacancies cost nothing)": {"Ti": -1.29, "C": -0.8}, "C-rich": {"Ti": -2.09, "C": 0.0}}}, "values": {"migration barrier, eV": {"r²SCAN": 2.2, "PBEsol": 2.18, "RPBE": 1.91, "optB86b-vdW": 2.25, "HSE06": 2.13}, "vacancy's formation energy, eV": {"against pure C": {"r²SCAN": 0.8, "PBEsol": 0.67, "RPBE": 0.5, "optB86b-vdW": 0.86}, "Ti-rich (where C vacancies cost nothing)": {"r²SCAN": 0.0, "PBEsol": 0.0, "RPBE": 0.0, "optB86b-vdW": 0.0}, "C-rich": {"r²SCAN": 0.8, "PBEsol": 0.67, "RPBE": 0.5, "optB86b-vdW": 0.86}}, "activation energy with equilibrium vacancies, eV": {"Ti-rich (where C vacancies cost nothing)": {"r²SCAN": 2.2, "PBEsol": 2.18, "RPBE": 1.91, "optB86b-vdW": 2.25}, "C-rich": {"r²SCAN": 2.91, "PBEsol": 2.76, "RPBE": 2.33, "optB86b-vdW": 3.02}}, "binding energy of the lowest pair, eV": {"r²SCAN": 0.09, "PBEsol": 0.09, "RPBE": 0.09, "optB86b-vdW": 0.1}, "activation energy at a fixed concentration of vacancies, eV": {"r²SCAN": 2.11, "PBEsol": 2.09, "RPBE": 1.83, "optB86b-vdW": 2.16}, "r²SCAN binding energy of a pair 5.3 Å apart, eV": 0.05, "the path's highest hop that moves the guest": {"in which": "the guest moves 2.94 Å", "its top over the lowest pair, eV": {"r²SCAN": 1.51, "PBEsol": 1.5, "RPBE": 1.36, "optB86b-vdW": 1.57}}, "directions": "That barrier is for travel in all three dimensions.", "agreement": "r²SCAN, PBEsol, RPBE and optB86b-vdW put the migration barrier from 1.91 to 2.25 eV, a spread of 15% of r²SCAN's value."}, "rates": {"about": "Each is log₁₀ of a rate in s⁻¹, as ν exp(−E/kT) with that functional's energy. ν is 15 THz, the frequency in a sine-shaped well of the limiting hop's r²SCAN height, length and mass. That leaves out the entropy and the number of equivalent hops, which can add two or more decades, and an error of 0.1 eV is 0.75 decades at 400 °C.", "one pair's passages over the highest saddle": {"100 °C": {"r²SCAN": -16.5, "PBEsol": -16.3, "RPBE": -12.7, "optB86b-vdW": -17.2}, "400 °C": {"r²SCAN": -3.3, "PBEsol": -3.2, "RPBE": -1.2, "optB86b-vdW": -3.7}, "800 °C": {"r²SCAN": 2.8, "PBEsol": 2.9, "RPBE": 4.2, "optB86b-vdW": 2.6}}}, "the lowest form, in r²SCAN": {"form": "The guest is on a site of C, 0.06 Å from its centre. Empty site: C (3.0 Å from the guest).", "guest's nearest atoms' distances, Å": {"Ti": [2.32, 2.32, 2.33, 2.33, 2.36, 2.36]}, "guest's moment, μB": 0.0, "relaxation volume, Å³": 11.7, "atoms around the guest (x y z from it, Å)": "Ti 0.00 -0.17 2.31; Ti 0.00 2.31 -0.17; Ti 2.33 -0.04 -0.04; Ti -2.33 -0.04 -0.04; Ti 0.00 -0.04 -2.36; Ti 0.00 -2.36 -0.04; C 2.17 2.14 -0.04; C 2.17 -0.04 2.14; C -2.17 2.14 -0.04; C -2.17 -0.04 2.14; C 0.00 2.14 -2.21; C 0.00 -2.21 2.15; C 2.18 -0.04 -2.22; C -2.18 -0.04 -2.22; C -2.18 -2.22 -0.04; C 2.18 -2.22 -0.04; C 0.00 -2.22 -2.22"}, "the highest saddle, in r²SCAN": {"on a hop in which": "an atom of C moves 1.96 Å", "that atom's nearest atoms' distances, Å": {"Si": [1.83], "Ti": [2.04, 2.05, 2.05], "C": [2.16]}, "guest's nearest atoms' distances, Å": {"C": [1.83], "Ti": [2.34, 2.34, 2.35, 2.36]}, "guest's Bader charge, e": -0.05, "guest's Bader volume, Å³": 13.4, "guest's moment, μB": 0.0, "relaxation volume, Å³": 17.7, "atoms around the guest (x y z from it, Å)": "C 1.18 1.18 0.75; Ti -0.30 2.32 -0.08; Ti -0.11 -0.11 -2.34; Ti 2.32 -0.34 -0.02; Ti -0.09 -0.22 2.35; Ti -2.40 -0.08 0.02; Ti -0.08 -2.42 0.01; C -0.10 2.08 -2.14; C 2.09 -0.11 -2.15; C 2.10 -0.12 2.21; C -2.31 2.08 0.02; C -2.27 -0.10 -2.16; C -2.25 -0.08 2.19; C 2.10 -2.34 0.01; C -0.10 -2.28 -2.16; C -0.09 -2.26 2.20; C -2.26 -2.27 0.02"}, "path": {"about": "Energies here are r²SCAN's with the quicker settings, over form A, which is the lowest with the final ones. These hops can be repeated without end, and each round advances the guest by 1.53 Å along [1 1 0] on average.", "forms": {"A": {"energy, eV": 0.0, "form": "The guest is on a site of C, 0.06 Å from its centre. Empty site: C (3.0 Å from the guest)."}, "B": {"energy, eV": 1.4, "form": "The guest is on a site of C, 0.07 Å from its centre. Empty or shared sites: C (3.0 Å from the guest), C (3.0 Å from the guest). An atom of C (1.9 Å from the guest) lies off the sites, 1.49 Å from an atom of C."}}, "hops": [{"from": "A", "to": "B", "in which": "an atom of C moves 1.96 Å", "top, eV": 2.17}, {"from": "B", "to": "A", "in which": "an atom of C moves 1.96 Å", "top, eV": 2.17}, {"from": "A", "to": "A", "in which": "the guest moves 2.94 Å", "top, eV": 1.63}]}, "run_times": ["r²SCAN relaxation of the perfect supercell, in our DFT code (128 atoms): 61 s on 16 vCPUs (AMD EPYC).", "r²SCAN single points at the full cutoff, on the fine mesh with a search for lower electronic states, and on the coarse mesh, in our DFT code, 7 runs (127 to 128 atoms): 346 to 578 s each on 32 vCPUs (AMD EPYC, Intel Xeon).", "single points in PBEsol, RPBE, optB86b-vdW, in our DFT code, 4 runs (127 to 128 atoms): 92 to 623 s each on 8 vCPUs (AMD EPYC, Intel Xeon).", "relaxations of a reference crystal or molecule in each functional, in our DFT code, 8 runs (2 to 8 atoms): 4 to 12 s each on 8 vCPUs (AMD EPYC).", "a search for forms and paths with the learned potential PET-OMat-S 1.0, which only proposes structures (127 atoms): 650 s on 8 vCPUs (AMD EPYC).", "a stretch of the search for the lowest path, which is many r²SCAN relaxations and elastic bands, in our DFT code (127 atoms): 1,350 s on 16 vCPUs (AMD EPYC).", "single points in HSE06, in our DFT code (127 atoms): 36 s on one H200.", "a search for single sites' forms with the learned potential PET-OMat-S 1.0, which only proposes structures, 2 runs (127 to 128 atoms): 78 to 354 s each on 4 vCPUs (AMD EPYC).", "r²SCAN relaxations of one site, in our DFT code, 2 runs (127 to 128 atoms): 51 to 88 s each on 8 vCPUs (AMD EPYC)."]}